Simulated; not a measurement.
{"formula": "TiGe2", "space_group": "Fddd", "property": "core-level shift in X-ray photoemission", "of": {"line": "Ti 2p", "reference": "titanium, in space group 194"}, "method": {"name": "r²SCAN without spin–orbit coupling, with a core electron lifted to the Fermi level on one atom in a supercell of 24 atoms, and the valence electrons relaxed (ΔSCF). Our own script subtracts the reference crystal's result", "program": "VASP 6.6.1", "known_error": "In our tests on 43 lines of metals it missed the measured shifts by 0.3 eV on average, and Pd's and Pt's in intermetallics were about 0.6 too high."}, "notes": ["A positive shift is a higher binding energy than the reference's. The initial-state part is from the level's depth in the ground state, and the screening part is positive where the hole is screened less well than in the reference. Satellites, vibrations and surfaces are left out.", "The level's depth is from the crystal's own cell, and the screening part from two runs of the supercell with the same settings, with the hole and without. There the hole's atom is a species of its own, and the others may have softer PAW files.", "The reference was calculated at its measured structure.", "The remaining notes are on the crystal's structure and ground state.", "A real form can lie above another if it is made at high pressure or temperature. DFT can also misrank two forms, as r²SCAN puts rutile above anatase, and hcp Co above bcc."], "caution": "The crystal's structure or ground state is in some doubt; see the notes after the results.", "structure": {"origin_choice": 2, "cell": {"a": 5.031, "b": 8.618, "c": 8.755}, "sites": [["Ti", "8a", 0.125, 0.125, 0.125], ["Ge", "16f", 0.125, 0.4572, 0.125]], "relaxed_in": "r²SCAN", "starting_structure": "a calculated one from the Materials Project"}, "values": {"binding_energy_from_the_fermi_level_eV": 453.84, "binding_energy_shift_eV": 0.04, "initial_state_part_eV": 0.0, "screening_part_eV": 0.04, "counted_from": "the Fermi level", "reference_counted_from": "the Fermi level"}, "ground_state": {"method": "r²SCAN", "program": "our DFT code", "energy_above_hull_meV_per_atom": 48, "magnetic_order": "none"}, "notes_on_the_results": {"notes": ["The remaining notes are on the crystal's structure and ground state.", "Another structure of this formula, one built by analogy with a form of HfGe₂, in space group Cmcm, lies 10 meV per atom below the crystal."]}, "run_times": {"this_property": ["VASP, r²SCAN ground state with its core levels, 2 runs: 37 s (2 atoms, 6,776 k-points) and 1.9 min (6 atoms, 10×10×10 k-mesh) on 16 vCPUs (AMD EPYC).", "VASP, r²SCAN ΔSCF core-level binding energy from a ground state and a core-hole run, 2 runs (4×4×4 k-mesh): 4.8 min (24 atoms) and 8.3 min (36 atoms) on 16 vCPUs (AMD EPYC).", "Together these used 4.2 vCPU-hours.", "Its runs, timed or not, include those on its reference."]}}